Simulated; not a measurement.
{"formula": "KCd4AsP2", "space_group": "R-3m", "property": "refractive index and optical absorption", "method": {"name": "r²SCAN+rVV10 by independent particles, moved to HSE06's gap, without excitons, local fields, phonons or spin–orbit coupling", "program": "dft", "known_error": "In our tests on 54 crystals with direct gaps over 1.2 eV, it missed the refractive index measured below the gap by 3% on average, while Abbe numbers were about a quarter too high, and absorption near the edge was often only half the measured."}, "caution": "Some of these results are doubtful; see the notes after them.", "values": {"refractive_index_at_long_wavelengths": 3.4, "electronic_permittivity": 11.6, "refractive_index_at_589_nm": 4.5, "refractive_index_at_589_nm_by_polarisation": {"across c": 4.66, "along c": 4.18}, "birefringence_at_long_wavelengths": 0.424, "birefringence_at_589_nm": 0.486, "abbe_number": null, "onset_of_direct_absorption_at_1_per_μm_eV": 0.6, "onset_above_band_gap_eV": 0.04, "onset_of_direct_absorption_at_10_per_μm_eV": 2.05, "direct_absorption_at_589_nm_per_μm": 17, "efficiency_of_an_ideal_solar_cell_0.5_μm_thick_by_direct_absorption_percent": 16.3}, "structure": {"cell": {"a": 4.378, "c": 35.666}, "sites": [["K", "3a", 0, 0, 0], ["Cd", "6c", 0, 0, 0.2], ["Cd", "6c", 0, 0, 0.4076], ["As", "3b", 0, 0, 0.5], ["P", "6c", 0, 0, 0.2722]], "relaxed_in": "r²SCAN+rVV10", "starting_structure": "a calculated one from the Open Quantum Materials Database"}, "ground_state": {"method": "r²SCAN+rVV10", "program": "dft", "energy_above_hull_meV_per_atom": 0, "magnetic_order": "none"}, "notes_on_the_results": {"notes": ["Every transition is moved up by 0.27 eV, which makes the least direct gap 0.56 eV, as in HSE06. That is also its band gap.", "The transition across r²SCAN+rVV10's least direct gap, at Γ, is allowed: its Kane energy 2|p|²/m is 5.09 eV, as a mean over polarisations (7.6 across c and 0.00 along c). That is summed over the 2 transitions within about 0.03 eV of the lowest.", "Some polarisation reaches 1 per μm at 0.58 eV, and at 1.28 eV all of them do, a spread of 0.70 eV. By axis, it is first reached at 0.58 eV across c and 1.28 eV along c.", "Up to 8 eV, the mean ε₂, smoothed by 0.1 eV, has peaks of 12 at 2.3 eV, 14 at 3.5 eV and 19 at 4.5 eV.", "Light of 589 nm lies above the direct gap, so the index there is the real part of a complex one, which we haven't tested and which can change fast with the wavelength. The mean index doesn't rise from 656 nm to 486, where it is 3.81 and 3.08, so it has no Abbe number.", "Sunlight (AM1.5G) offers 64.4 mA/cm² above the band gap of 0.56 eV, of which a film 500 nm thick on a mirror, with no reflection at its front, absorbs 60.8. With only the radiative loss of a perfect absorber with that gap, a film's efficiency would be 16.3%.", "Spin–orbit coupling, which is left out, narrows the least direct gap by 0.07 eV, and may move the onsets by as much.", "The onsets share the error of HSE06's gap. In our tests on 27 semiconductors to which it gave under 1 eV, HSE06 missed the measured gap by 0.2 eV on average.", "The remaining notes are on the crystal's structure and ground state.", "In r²SCAN+rVV10, a gap as narrow as this crystal's is often half the real one, or less."]}, "run_times": {"this_property": ["HSE06 single point with band energies, 2 runs (8 atoms, 100 k-points): 16 s (bands at 1 k-point) and 33 s (bands at 3 k-points) on 16 vCPUs.", "r²SCAN+rVV10 single point with independent-particle optics (8 atoms, 169 k-points, 94 bands, k·p interpolation between the k-points): 35 s on 4 vCPUs (Intel Xeon).", "r²SCAN+rVV10 single point with independent-particle optics (8 atoms, 169 k-points, 1 k-point for the optics, 11 empty bands): 20 s on 4 vCPUs (Intel Xeon).", "Together these used 17 vCPU-minutes."]}}